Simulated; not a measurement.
{"property": "core-level binding energies and their shifts (XPS)", "surface": "Si(100)-(2×1), with one Cl on each dimer atom", "species": "SiH2I2 (diiodosilane), after a reaction on the surface. It is split into ClH2ISi (with Cl from the slab, with no bond to the surface) and I (bonded to the surface's Si). Within the adsorbate 1 I–Si bond opened. Within the slab 1 Si–Cl bond opened.", "structure_from": "r²SCAN+rVV10 in our DFT code relaxed it, after a search with a learned potential. That search was for the whole adsorbate and met this product on the way, so other products may lie lower, and the barrier to it wasn't calculated. In that functional it lies at -0.47 eV from the clean slab and the free adsorbate.", "series": ["Core levels of the products of the adsorption of the disubstituted silanes, SiH2X2, on Si(100)-(2×1), with one Cl on each dimer atom, changing the group X", "Core levels of the products of the adsorption of SiH2I2 on the Cl-ended (100) faces of Si and Ge, changing the share of Ge", "Core levels of the products of the adsorption of SiH2I2 on Si(100), changing how the surface is ended"], "slab": "The slab was cut from the bulk crystal, with 7 atomic layers and an H-capped back. The lowest 2 layers and their H are held. Here its cell has 57 Si, 18 H, 8 Cl and 2 I in all, on 1.18 nm², which makes 0.85 of the added species per nm².", "definition": "A binding energy is the energy that takes one electron out of that atom's core shell, with the other electrons relaxed and the nuclei held, as in the main line of an X-ray photoelectron spectrum (XPS). It counts from the clean face's vacuum level, with the substrate's own lines held where they are on the clean face, as spectra are aligned in practice. A measured spectrum counts from the sample's Fermi level, and so lies several eV lower, so it's the distances between the lines here, the substrate's included, that compare with one. A shift is this line less the other, so that a positive one is a higher binding energy. Its initial-state part is the change in the depth of the shell's Kohn–Sham level without a hole, and its final-state part is the rest, which is negative where the hole is better screened. Satellites, multiplets and vibrations are left out.", "method": "Plane-wave PAW DFT in VASP 6.6.1, in r²SCAN, HSE06 and PBEsol, all on that one structure, with a cutoff of 450 eV, real-space projectors, Gaussian smearing of 0.05 eV, a shifted 2×2 mesh, and the Coulomb kernel cut off across the vacuum. The PAW files are Si_GW, H, Cl_GW and I. Each energy is the difference of two self-consistent total energies, with and without the hole (ΔSCF). The hole is spherical and has no spin, and the rest of the core is frozen. The runs have no spin. The electron leaves the slab. Our own classical correction turns the thin slab, with a hole in every cell, into a thick solid with one hole. It treats the hole as a charge in a layered dielectric (after Komsa and Pasquarello, Phys. Rev. Lett. 110, 095505, 2013), whose permittivity is the slab's own answer to a field in r²SCAN. With a hole the bands' fillings are held, with few or no empty bands, so VASP's warnings of too few bands and of their order are expected. The energy is minimised until a step gains under 3 meV, or for at most 16 steps (twice, if those still gain over 30), in PBEsol from the ground state's orbitals, and then in each other functional from the last one's. That aims at the state which grows out of the ground state, though where the hole pulls an empty level down, electrons can drift into it. HSE06 took one point of that mesh, plus r²SCAN's change from there to the whole mesh. Charges are Bader's, from critic2, and count the hole's own. They're only a rough guide to a shift, since a hole makes its atom's basin swell, and the border between two atoms of one element moves easily. So a species' gain of Bader electrons overstates what the hole draws from the slab, most of all where its atom is bonded to the surface. A bond here is a distance within about 0.4 Å of the sum of two covalent radii. For H that is 0.3 Å, so a line's fragment may be named without an H that bridges to the surface.", "scale": "The calculation gives only differences, so each functional is made to match one measured line of each element, which no shift depends on: Si 2p3/2 at 107.1 eV in SiH4 gas (our estimate from the 107.3 eV that Ozaki et al., 2016 give for Si 2p, which we take for the doublet's centre); I 3d5/2 at 627.56 eV in HI gas (as given by Beach, 1985); Cl 2p3/2 at 207.39 eV in HCl gas (as given by Beach, 1985).", "known_errors": "Our lab check was on bare and ended faces of Si, Ge, diamond and SiC, small organic molecules on Si and Ge, and bare III–V faces. r²SCAN missed 31 measured shifts between two lines of one element in one sample by 0.12 eV on average, or 25% of their mean size (HSE06 by 0.12 eV and PBEsol by 0.14 eV), and by 0.6 at most, and had the right sign in 24 of the 25 of 0.2 eV or more. It missed 6 distances between lines of unlike elements by 0.17 eV on average, or 0.06% (HSE06 by 0.16 eV and PBEsol by 0.24 eV), and by 0.3 at most. In a change of those from one species or surface to another it missed by 0.23 eV, or 25% of the changes' mean size. That met our own marks. It had no case like this one, with such a species on this sort of substrate, so these values' errors may be larger. On the molecules by which we chose the PAW files, r²SCAN's shifts differed on average from those of all-electron PySCF, whose whole core relaxes, by 0.18 eV for Si (7%; 6 molecules; 0.11 eV in the final-state part alone), 0.05 eV for I (1%; 3 molecules; 0.32 eV in the final-state part alone) and 0.09 eV for Cl (3%; 7 molecules; 0.03 eV in the final-state part alone). In tests on a few insulators and semiconductors, a line moved by 0.03 eV on average and 0.16 at most with the holes twice as far apart, at the same coverage (21 holes, in PBEsol); by 0.03 eV on average and 0.10 at most with a thicker slab (9 holes, in PBEsol); by 0.01 eV on average and 0.08 at most with a finer k-mesh (15 holes, in PBEsol); by 0.03 eV on average and 0.13 at most with a cutoff of 600 eV and exact projectors (9 holes, in r²SCAN). No shift of a surface species from a free molecule was checked against measurements, and such a one also has the error of the face's vacuum level. The lines are for this coverage, and include the field of the species in the other cells. In three PBEsol tests outside metals, a quarter of the coverage moved a line by 0.14 to 0.37 eV, or 14 to 27% of the species' change to the vacuum level. A line also depends on its structure: bonds 0.02 Å shorter moved one molecule's Hf 4f by 0.22 eV.", "substrate": {"about": "Its own lines are of a hole on one atom near the clean slab's middle, which is only 6 Å under its outermost atoms, moved by their initial-state shifts to the mean of that element's atoms there.", "binding_energy_eV": {"Si 2p3/2": {"r²SCAN": 104.93, "HSE06": 105.07, "PBEsol": 105.01}}, "standard_deviation_of_those_atoms'_levels_in_r²SCAN_eV": {"Si": 0.14}, "electronic_permittivity_in_the_slab's_middle_in_r²SCAN": 11.6, "change_of_the_vacuum_level_from_the_clean_face's_in_r²SCAN_eV": -0.23}, "lines": [{"line": "Si 2p3/2", "atom": "Si1", "which_is": "Si in H2ISi, bonded to 2 H and I, and to Cl of the surface", "atoms_like_it_with_itself": 1, "bond_lengths_ang": {"H": [1.47, 1.47], "I": [2.44], "surface Cl": [2.04]}, "height_over_the_clean_face's_outermost_heavy_atom_ang": 3.6, "binding_energy_eV": {"r²SCAN": 107.57, "HSE06": 107.62, "PBEsol": 107.46}, "shifts": [{"from": "the substrate's own line", "eV": {"r²SCAN": 2.65, "HSE06": 2.55, "PBEsol": 2.45}, "initial-state_part_in_r²SCAN_eV": 0.78, "final-state_part_in_r²SCAN_eV": 1.87}, {"from": "free SiH2I2's Si bonded to 2 H and 2 I", "eV": {"r²SCAN": -0.45, "HSE06": -0.45, "PBEsol": -0.51}, "initial-state_part_in_r²SCAN_eV": 0.3, "final-state_part_in_r²SCAN_eV": -0.75}], "in_r²SCAN": {"bader_charge_without_and_with_the_hole_e": [2.56, 1.52], "species'_gain_of_bader_electrons_with_the_hole": 0.48, "correction_for_the_hole's_images_already_included_eV": 3.59}}, {"line": "I 3d5/2", "atom": "I2", "which_is": "I, bonded to Si of the surface", "atoms_like_it_with_itself": 1, "bond_lengths_ang": {"surface Si": [2.45]}, "height_over_the_clean_face's_outermost_heavy_atom_ang": 0.4, "binding_energy_eV": {"r²SCAN": 625.0, "HSE06": 625.02, "PBEsol": 624.95}, "shifts": [{"from": "free SiH2I2's I bonded to Si", "eV": {"r²SCAN": -1.64, "HSE06": -1.62, "PBEsol": -1.7}, "initial-state_part_in_r²SCAN_eV": 0.32, "final-state_part_in_r²SCAN_eV": -1.96}], "in_r²SCAN": {"bader_charge_without_and_with_the_hole_e": [-0.47, 0.1], "species'_gain_of_bader_electrons_with_the_hole": 0.37, "correction_for_the_hole's_images_already_included_eV": 2.85}}, {"line": "I 3d5/2", "atom": "I3", "which_is": "I in H2ISi, bonded to Si", "atoms_like_it_with_itself": 1, "bond_lengths_ang": {"Si": [2.44]}, "height_over_the_clean_face's_outermost_heavy_atom_ang": 3.5, "binding_energy_eV": {"r²SCAN": 625.9, "HSE06": 625.92, "PBEsol": 625.9}, "shifts": [{"from": "free SiH2I2's I bonded to Si", "eV": {"r²SCAN": -0.74, "HSE06": -0.73, "PBEsol": -0.75}, "initial-state_part_in_r²SCAN_eV": 0.24, "final-state_part_in_r²SCAN_eV": -0.98}], "in_r²SCAN": {"bader_charge_without_and_with_the_hole_e": [-0.56, 0.14], "species'_gain_of_bader_electrons_with_the_hole": 0.2, "correction_for_the_hole's_images_already_included_eV": 3.59}}, {"line": "Si 2p3/2", "atom": "Si4", "which_is": "surface Si bonded to 3 Si, and to I of the species", "atoms_like_it_with_itself": 1, "bond_lengths_ang": {"Si": [2.36, 2.36, 2.42], "species I": [2.45]}, "height_over_the_clean_face's_outermost_heavy_atom_ang": -1.9, "binding_energy_eV": {"r²SCAN": 105.53, "HSE06": 105.69, "PBEsol": 105.55}, "shifts": [{"from": "the substrate's own line", "eV": {"r²SCAN": 0.61, "HSE06": 0.62, "PBEsol": 0.54}, "initial-state_part_in_r²SCAN_eV": 0.5, "final-state_part_in_r²SCAN_eV": 0.11}], "in_r²SCAN": {"bader_charge_without_and_with_the_hole_e": [0.43, -0.94], "correction_for_the_hole's_images_already_included_eV": 2.72}}, {"line": "Cl 2p3/2", "atom": "Cl5", "which_is": "surface Cl bonded to Si of the species", "atoms_like_it_with_itself": 1, "bond_lengths_ang": {"species Si": [2.04]}, "height_over_the_clean_face's_outermost_heavy_atom_ang": 2.8, "binding_energy_eV": {"r²SCAN": 205.34, "HSE06": 205.33, "PBEsol": 205.31}, "in_r²SCAN": {"bader_charge_without_and_with_the_hole_e": [-0.75, 0.02], "correction_for_the_hole's_images_already_included_eV": 3.52}}], "agreement_of_the_functionals": {"shifts_whose_sign_they_agree_on": 5, "shifts_whose_sign_they_disagree_on": 0, "their_mean_span": "0.09 eV, or 7% of the shifts' mean size"}, "clean_face's_top_atoms'_binding_energies_in_r²SCAN_eV": ["Cl bonded to Si, 0.0 Å deep: 204.56", "Si bonded to Cl and 3 Si, 1.9 Å deep: 105.80", "Si bonded to 4 Si, 3.2 Å deep: 104.85"], "structure": {"about": "In Å, with z along the outward normal. The atoms with lines are numbered, and the rest of the species and the slab's nearest atoms follow.", "cell_ang": [[10.872, 0.0, 0.0], [0.0, 10.872, 0.0], [0.0, 0.0, 26.0]], "atoms": ["Si1 0.00 0.00 0.00", "I2 1.32 -3.32 -3.18", "I3 -1.16 -2.14 -0.04", "Si4 1.90 -3.89 -5.48", "Cl5 1.91 -0.21 -0.71", "H 0.07 0.46 1.40", "H -0.72 0.95 -0.87", "Si 0.09 -4.80 -6.70", "Si 2.81 -2.09 -6.70", "Si 3.61 -5.60 -5.50", "Cl -1.42 -0.60 -3.55", "Si 1.38 -6.10 -8.19", "Si 4.10 -3.37 -8.19", "Cl 1.37 2.05 -3.56"]}, "run_times": ["the ground state of a slab in VASP, in PBEsol and then r²SCAN, with its answer to a field (85 atoms): 754 s on 16 vCPUs (AMD EPYC).", "the ground state of a slab in VASP, in PBEsol and then r²SCAN and then HSE06 (85 atoms): 549 s on 16 vCPUs (AMD EPYC).", "a core hole of a slab in VASP, in PBEsol and then r²SCAN, 5 runs (85 atoms): 227 to 359 s each on 16 vCPUs (AMD EPYC).", "a core hole of a slab in VASP, in PBEsol and then r²SCAN and then HSE06, 5 runs (85 atoms): 336 to 527 s each on 16 vCPUs (AMD EPYC)."]}